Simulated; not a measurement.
{"formula": "ZnAs2", "space_group": "P4_32_12", "property": "point defect", "of": {"defect": "Si on As's site", "site": ["As", "8b", 0.1728, 0.6886, 0.4455]}, "method": {"name": "r²SCAN supercell at one k-point, searched from several starting structures in PBEsol, corrected for its size, and set against HSE06's band edges", "program": "VASP 6.6.1, with our DFT code for the band edges and the permittivity, and pydefect 0.10.1 for the correction", "known_error": "Twenty-four acceptors' levels were 0.26 eV from measured ones on average, and mostly too deep; formation energies were 0.5 eV off for Schottky and Frenkel pairs, nearly all in halides, and a like calculation of neutral oxygen vacancies was 0.8 eV off."}, "notes": ["Charges from +1 to −1 were calculated, in a supercell of 96 atoms whose images lie 10.8 Å apart. There, at one mean-value k-point, away from Γ, VASP relaxed nine defect structures with PBEsol, and then, with r²SCAN, the best at each charge that the defect held. A relaxation stops, often at its first step in the second functional, once it is predicted to gain under 4 meV more in the first or 8 meV in the second, and that gain is counted. One that runs out of steps may have up to 50 meV left. The size correction (after Kumagai and Oba) uses a static permittivity of 11.2 to 12.0 by axis. Of two sites it is on the one that is lowest at a charge of −1, by 0.06 eV in PBEsol. Its other charges were started only there, and on another site its levels may differ.", "The remaining notes are on the crystal's structure and ground state.", "The gap in r²SCAN is typically 20 to 30% too narrow, by our tests."], "caution": "Some of these results are doubtful; see the notes after them.", "structure": {"cell": {"a": 5.378, "c": 19.338}, "sites": [["Zn", "8b", 0.14, 0.3498, 0.1983], ["As", "8b", 0.004, 0.9796, 0.8736], ["As", "8b", 0.1728, 0.6886, 0.4455]], "relaxed_in": "r²SCAN", "starting_structure": "a guess, made by putting other elements into another crystal's structure, and relaxing or resizing it with learned potentials"}, "values": {"host_band_gap_eV": 1.73, "stable_charges": [0, -1], "transition_levels": [{"charges": "0/-1", "above_valence_band_eV": 0.43, "below_conduction_band_eV": 1.3}], "formation_energy_with_fermi_level_at_valence_band_top_eV": {"+1": 1.74, "0": 1.48, "-1": 1.91}, "formation_energy_with_fermi_level_in_mid_gap_eV": 1.04, "growth_for_these_energies": {"favours_the_defect": "most", "chemical_potentials_from_elements_at_0_K_eV": {"Si": -0.46, "As": -0.22}, "in_equilibrium_with": ["solid Zn₃As₂ from the Materials Project", "solid ZnSiAs₂ from the Materials Project"]}, "unpaired_electrons": {"0": 1, "-1": 0}, "capture_of_a_carrier": {"charge_before": 0, "captures": "electron", "zero_phonon_line_eV": 1.3, "relaxation_energy_eV": 0.1, "mean_phonon_energy_meV": 31, "huang_rhys_factor": 3.4, "classical_barrier_to_nonradiative_capture_eV": 3.43, "emission_peak_if_radiative_eV": 1.19, "emission_width_at_300_K_eV": 0.18}}, "ground_state": {"method": "r²SCAN", "program": "our DFT code", "energy_above_hull_meV_per_atom": 0, "magnetic_order": "none"}, "notes_on_the_results": {"notes": ["Aligned by the mean electrostatic potential, HSE06's valence-band top lies 0.19 eV below r²SCAN's, and its conduction-band bottom 0.21 eV above r²SCAN's, whose gap is 1.33 eV with the supercell's settings. Unless it is said below, a deep level stays put while those edges move, so its depth changes by that edge's shift.", "No positive state was found to be stable in the gap (though the crossing (+1/0) lies only 0.26 eV inside the valence band).", "At a charge of −1, it has 2 Zn at 2.35 to 2.38 Å and 2 As at 2.35 to 2.39 Å, where As had 2 As at 2.40 to 2.45 Å and 2 Zn at 2.45 to 2.48 Å. At a charge of 0, with one unpaired electron and 38% of the atoms' spin on one Si, one Zn and one As, it has 2 As at 2.36 Å and 2 Zn at 2.40 to 2.43 Å, where As had 2 As at 2.40 to 2.45 Å and 2 Zn at 2.45 to 2.48 Å.", "At a charge of 0 the defect can capture an electron from the conduction-band bottom, which frees 1.30 eV. The atoms then move, by 1.6 amu^½ Å in mass-weighted distance, and give 0.10 eV to phonons, so the emission peaks at 1.19 eV. By the forces that set off that motion, the phonons' mean energy is 31 meV, and so the Huang–Rhys factor is 3.4. That makes the band 0.13 eV wide at half its height in the cold, and 0.18 eV at 300 K. The two states' parabolas cross 3.4 eV up, which is the classical barrier to capture without light. Any error in HSE06's gap passes into these energies. Stiff modes rule the phonons' mean energy, so the Huang–Rhys factor is a lower bound. In our tests in GaN, this method's emission peaks were 0.15 to 0.9 eV too low.", "At a charge of +1, where it isn't stable, the last carriers may be the band's own, which only so small a cell holds near the defect. Only the nearest neighbours are listed, so longer bonds may be left out.", "Another form of this crystal is 4 meV per atom lower, so this one may be unstable to a distortion that this supercell can't hold."]}, "run_times": {"this_property": ["Our DFT code, r²SCAN single point (24 atoms, 18 k-points): 18 s on 4 vCPUs (AMD EPYC).", "Our DFT code, HSE06 single point with band energies (24 atoms, 36 k-points, bands at 2 k-points): 3.9 min on 32 vCPUs (AMD EPYC).", "Our DFT code, r²SCAN single point with band energies (24 atoms, 36 k-points, bands at 4 k-points): 36 s on 4 vCPUs (AMD EPYC).", "Our DFT code, r²SCAN DFPT Γ-point phonons, permittivity and Born charges with their ground state (24 atoms, 50 k-points, 144-point k-mesh for the density and further k-points of its own for the field's response): 5.0 min on 16 vCPUs (AMD EPYC).", "pydefect, finite-size charge corrections, 11 runs: 2 to 3 s each on 4 vCPUs (AMD EPYC), summing to 29 s.", "Its runs, timed or not, include those on the perfect crystal, and any on an element, but not those behind its hull of competing phases."]}}